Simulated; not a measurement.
{"formula": "Cu6TaO8", "space_group": "I422", "property": "magnetic ground state among collinear orders", "method": {"name": "r²SCAN", "program": "dft", "known_error": "On oxides and halides that come out as metals without a U in our tests, it told rightly whether a magnet has a net moment or is an antiferromagnet in 25 of 44, and gave moments to 32 of 38 that have no magnetic order. Its competing phases and elements may have used any of our builds. Put on one zero, their energies agreed within 0.13 meV per atom in nine of ten, but about one magnetic run in fifty ended in another state."}, "notes": ["The moments are spins alone, and a site's is that within a sphere whose radius is about 0.4 of its atom's shortest bond.", "A label such as Cu2 counts that element's sites, in the structure's order.", "The values with spin–orbit coupling rest on a further run, with no atom moved and the spins started along c. All the others leave it out.", "r²SCAN binds monovalent Cu in oxides too weakly against divalent Cu and the metal, by about 0.1 eV for each Cu atom in our test against measurement. So it makes Cu₂O unstable against CuO and Cu, though the real one is stable.", "Without a U, r²SCAN can turn an insulating oxide or halide with moments into a metal.", "r²SCAN can give a metal moments that are too large, or that the real one lacks, and can choose the wrong order."], "caution": "Some of these results are doubtful; see the notes after them.", "values": {"magnetic_order": "antiferromagnetic", "kind_of_order_is_decided_in_this_method": true, "net_moment_μB_per_formula_unit": 0.0, "site_moments_μB": {"Cu2": [0.43, -0.43], "Cu1": [0.46, -0.46], "O": [0.04, -0.04]}, "with_spin_orbit": {"sizes_of_spin_moments_μB": {"Cu": 0.44}}, "without_it_on_the_same_k_points": {"sizes_of_spin_moments_μB": {"Cu": 0.44}}, "list_of_orders": [{"order": "the ground state's order (spins opposed in 2/3 of the Cu–Cu pairs at 3.24 Å and 4/9 at 4.58 Å)", "energy_meV_per_magnetic_atom": -38}, {"order": "spins opposed in half of the Cu–Cu pairs at 3.24 Å and all at 4.58 Å", "energy_meV_per_magnetic_atom": -33}, {"order": "spins opposed in 2/3 of the Cu–Cu pairs at 3.24 Å and 1/3 at 4.58 Å", "energy_meV_per_magnetic_atom": -32}, {"order": "spins opposed in half of the Cu–Cu pairs at 3.24 Å and 5/9 at 4.58 Å", "energy_meV_per_magnetic_atom": -30}, {"order": "parallel spins (0.6 μB on Cu)", "energy_meV_per_magnetic_atom": 0}]}, "structure": {"cell": {"a": 6.443, "c": 9.178}, "sites": [["Cu", "4c", 0, 0.5, 0], ["Cu", "8j", 0.267, 0.767, 0.25], ["Ta", "2a", 0, 0, 0], ["O", "16k", 0.0208, 0.2701, 0.8661]], "relaxed_in": "r²SCAN", "starting_structure": "a calculated one from the Alexandria database"}, "ground_state": {"method": "r²SCAN", "program": "dft", "energy_above_hull_meV_per_atom": 124}, "notes_on_the_results": {"notes": ["By their coarse meshes of k-points, the list's energies can be several meV off.", "The crystal's relaxation began in space group Fm-3m with 15 atoms in the primitive cell, and didn't keep that symmetry.", "Spins are parallel out to 3.13 Å, and opposed in all of the Cu2–Cu2 pairs at 3.23 Å and in all of the Cu1–Cu2 pairs at 3.34 Å.", "This is the lowest state found from 12 collinear starts. The list's distances and energies, per Cu, are from rougher runs with fewer k-points, on the structure to which parallel spins first relaxed. With the two compared states relaxed and with the full k-points, this state lies 35 meV per Cu below parallel spins. The list leaves out further states, from −26 up.", "Parallel spins gain 6.6 meV per Cu by a distortion that changes the crystal's symmetry, to which an opposed order led, and the comparison allows for that.", "The ground state's Fermi level lies about 0.3 eV above a gap of about 0.3 eV, with 2 electrons between them for every 30 atoms."]}}